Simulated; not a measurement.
{"formula": "SiC", "crystal": "4H-SiC", "space_group": "P6_3mc", "property": "how much a point defect lowers the lattice thermal conductivity", "of": {"defect": "Mg on Si's site", "site": "2a (0, 0, 0)", "charge": -2, "unpaired_electrons": 0, "guest's_distance_from_that_site_in_r²SCAN_Å": 0.02, "masses_amu": {"Mg": 24.3, "Si": 28.1}, "1e20_per_cm3_as_percent_of_the_atoms": 0.1}, "series": ["Defects on Si's site in 4H-SiC, at a charge of −2, as scatterers of heat", "Mg on Si's site in 4H-SiC, at each charge, as a scatterer of heat", "Mg on Si's site in different crystals, at a charge of −2, as a scatterer of heat"], "method": {"programs": "VASP 6.6.1 for the forces, phono3py 4.13 for three-phonon scattering and the Boltzmann equation, FourPhonon 1.3 for four-phonon scattering, and our own scripts for the sum over the three lowest branches, isotope scattering (by Tamura's formula), relaxations, force constants and T-matrix", "steps": ["The defect's spin and starting structure were taken from a separate search of ours in VASP, among several structures. By that search's energies in r²SCAN, set against HSE06's band edges, this is its stable charge for Fermi levels from 1.28 to 3.14 eV above the valence-band top, in a gap of 3.14 eV.", "It was relaxed in r²SCAN in supercells of 72 and 256 sites, and from r²SCAN's structure in HSE06 and in PBEsol in 72, each at that method's own lattice constants, in a uniform background charge. Since one k-point can distort a defect in the small supercell, r²SCAN relaxed it there with 3 symmetric ones, and the force that one alone then leaves was taken out of the other two methods' relaxations. Its distances and stretching constants are given for the large supercell in r²SCAN, and for the small one in the other two.", "In each of those, force constants were calculated for the guest and its first neighbours, and for any far-moved or spin-bearing atoms and their neighbours, by moves of ±0.02 Å, with symmetry used for equivalent atoms. In r²SCAN's small supercell that was done for the nearest 18 atoms, out to about the second neighbours, and every method takes the outer ones' part from there. HSE06 and PBEsol take the change from the small supercell to the large one from r²SCAN. Further out, to about 8 Å, the change in the force constants comes from the defect's strain and the pure crystal's third-order constants.", "Each phonon's rate of scattering is the T-matrix's, which holds to all orders for one defect in an endless crystal (after Mingo and others, 2010). It's averaged over the defect's orientations, multiplied by the concentration, and added to the phonon's other rates. A rate that is given for a frequency is a weighted mean over the phonons within about 12% of it, each scaled to it as the fourth power (or within about 20% and as the square, for the pure crystal's). So near a sharp resonance it can be far from the rate at that very frequency. Mass and bonds interfere, so their separate parts don't add up to the whole. A resonance here is a frequency at which one scattering channel's phase shift rises through an odd multiple of π/2, where that channel scatters as strongly as it can. It may be sharp or very broad, and is counted only if the shift goes on by at least 0.1π before it falls back. The shifts are found with the crystal's spectrum smoothed over about 0.2% of its highest frequency, so a resonance that needs a sharper feature of that spectrum, such as a flat band's edge, isn't counted. In 200 tests on coarser grids of frequencies and wavevectors, 96% gave the same result within 3%. In the others the lowest resonance moved by up to 60%, or was found on only one grid.", "The pure crystal was relaxed in each method, at 0 K and with no thermal expansion. HSE06's was relaxed in r²SCAN with the hybrid's change in the forces and stress added, as found in a supercell of 72 atoms.", "Its harmonic force constants come from moving each atom by ±0.02 Å, in r²SCAN in a supercell of 256 atoms. HSE06's and PBEsol's are those, plus the method's own difference from r²SCAN in 72 atoms. Each supercell has one k-point, away from Γ, and a cutoff of 420 eV. The dipoles' long-range part has VASP's Born charges in PBEsol, and the electronic permittivity in r²SCAN from our DFT code. It's multiplied by 1.02 in HSE06 and 0.92 in PBEsol, as fitted to their distant force constants.", "Its third- and fourth-order constants were fitted to the forces in small, randomly shaken supercells, in r²SCAN and in PBEsol. HSE06 has no fit of its own. It takes r²SCAN's, with the third order multiplied by 1.03, the ratio of the two methods' cubic forces in one shaken supercell.", "The conductivity is the lattice's alone, with three-phonon, four-phonon and natural isotope scattering, and is a mean over directions unless one is named. Relaxation times were summed over a mesh of 3,703 wavevectors, except in the three lowest branches, which our own script summed over 6,000 distinct ones that crowd towards Γ. There the three- and four-phonon rates are interpolated, with the three-phonon ones near Γ calculated on meshes two and four times as fine. For longer waves than were calculated, both are taken to fall as the square of the frequency. What the full solution of the Boltzmann equation adds to the relaxation times' result was taken from a mesh of 1,125 wavevectors, and the tunnelling between branches was added."], "known_error": "This method missed our pass mark against measurements at 300 K. For 11 impurities that give few free carriers, r²SCAN's added thermal resistivity is typically off by a factor of 1.6, either way, where the mark was 1.5. The worst three are off by 2.5 to 3, and the conductivity itself typically by 22%. Of 21 pairs of their samples that differ clearly, 15 are in the right order. A twelfth impurity gave no result. It's much worse for dopants that give free carriers. For five in Si, 3C-SiC and GaN, the measured added resistivity is typically four times r²SCAN's, and can be far more, probably because the carriers' own scattering is left out. So these values aren't those of a crystal with that many free carriers. The change in the force constants is cut off beyond the nearest atoms, in every method alike. Against r²SCAN's own forces for a frozen sound wave, on ten dopants, that put the bonds' part of the scattering off by about 10% in the middle of the acoustic band, and by a typical factor of 1.5 (2.7 at worst) at the lowest frequencies tested, either way. Against published calculations of 12 defects, r²SCAN's added resistivity is within 40% for nine. For three shallow dopants it's about two to four times smaller than theirs, which we haven't explained."}, "results": {"r²SCAN": {"mean_conductivity_at_300_K_without_free_carriers_W_per_m_K": {"pure": 412, "1e17 per cm³": 412, "1e18 per cm³": 408, "1e19 per cm³": 382, "1e20 per cm³": 283, "1e21 per cm³": 142}, "defects_per_cm3_that_lower_it_by": {"a tenth": 1.5e+19, "half": 3.4e+20}, "with_1e20_defects_per_cm3": {"fall_at_300_K_percent": 31, "added_thermal_resistivity_at_300_K_m_K_per_kW": 1.1, "conductivity_at_300_K_with_part_of_the_scattering_W_per_m_K": {"the change of mass alone": 406, "the change of the bonds alone": 271}, "other_conductivities_W_per_m_K": {"across c, at 300 K": {"pure": 438, "with_defects": 294}, "along c, at 300 K": {"pure": 360, "with_defects": 260}, "at 200 K": {"pure": 898, "with_defects": 544}, "at 400 K": {"pure": 260, "with_defects": 191}, "at 600 K": {"pure": 150, "with_defects": 120}, "with boundaries that limit free paths to 20 nm, at 300 K": {"pure": 32.1, "with_defects": 27.0}, "with boundaries that limit free paths to 100 nm, at 300 K": {"pure": 93.8, "with_defects": 64.5}, "with boundaries that limit free paths to 1000 nm, at 300 K": {"pure": 233, "with_defects": 143}}, "below_which_half_of_the_heat_is_carried_by_relaxation_times_at_300_K": {"frequency_THz": {"pure": 5.1}, "free_path_nm": {"pure": 700}}, "mean_scattering_rates_of_phonons_at_300_K_per_ns": {"2 THz": {"by_the_defects": 0.077, "by_their_mass_alone": 0.0013, "by_their_bonds_alone": 0.077, "in_the_pure_crystal": 1.9}, "3 THz": {"by_the_defects": 0.38, "by_their_mass_alone": 0.0067, "by_their_bonds_alone": 0.4, "in_the_pure_crystal": 6.6}, "4 THz": {"by_the_defects": 1.3, "by_their_mass_alone": 0.022, "by_their_bonds_alone": 1.4, "in_the_pure_crystal": 6.6}, "6 THz": {"by_the_defects": 13, "by_their_mass_alone": 0.13, "by_their_bonds_alone": 21, "in_the_pure_crystal": 22}, "8 THz": {"by_the_defects": 120, "by_their_mass_alone": 0.74, "by_their_bonds_alone": 140, "in_the_pure_crystal": 30}, "12 THz": {"by_the_defects": 59, "by_their_mass_alone": 4.2, "by_their_bonds_alone": 67, "in_the_pure_crystal": 100}}}, "lowest_resonance": {"frequency_THz": 8.0}, "the_guest's_neighbours": [{"to": "3 C", "distance_Å": 2.07, "stretching_constant_eV_per_Å2": 7.4}, {"to": "1 C", "distance_Å": 2.1, "stretching_constant_eV_per_Å2": 6.7}], "Si's_neighbours_in_the_pure_crystal": [{"to": "4 C", "distance_Å": 1.88, "stretching_constant_eV_per_Å2": 10.2}], "principal_stiffnesses_against_moving_that_atom_alone_eV_per_Å2": {"Mg": [13.4, 15.1, 15.1], "Si in the pure crystal": [25.7, 26.7, 26.7]}}, "HSE06": {"mean_conductivity_at_300_K_without_free_carriers_W_per_m_K": {"pure": 454, "1e17 per cm³": 453, "1e18 per cm³": 450, "1e19 per cm³": 419, "1e20 per cm³": 303, "1e21 per cm³": 146}, "defects_per_cm3_that_lower_it_by": {"a tenth": 1.4e+19, "half": 2.9e+20}, "with_1e20_defects_per_cm3": {"fall_at_300_K_percent": 33, "added_thermal_resistivity_at_300_K_m_K_per_kW": 1.1, "conductivity_at_300_K_with_part_of_the_scattering_W_per_m_K": {"the change of mass alone": 446, "the change of the bonds alone": 290}, "other_conductivities_W_per_m_K": {"across c, at 300 K": {"pure": 482, "with_defects": 315}, "along c, at 300 K": {"pure": 396, "with_defects": 279}, "at 200 K": {"pure": 973, "with_defects": 567}, "at 400 K": {"pure": 287, "with_defects": 207}, "at 600 K": {"pure": 165, "with_defects": 131}, "with boundaries that limit free paths to 20 nm, at 300 K": {"pure": 33.0, "with_defects": 27.6}, "with boundaries that limit free paths to 100 nm, at 300 K": {"pure": 98.2, "with_defects": 66.5}, "with boundaries that limit free paths to 1000 nm, at 300 K": {"pure": 251, "with_defects": 150}}, "below_which_half_of_the_heat_is_carried_by_relaxation_times_at_300_K": {"frequency_THz": {"pure": 5.1}, "free_path_nm": {"pure": 820}}, "mean_scattering_rates_of_phonons_at_300_K_per_ns": {"2 THz": {"by_the_defects": 0.082, "by_their_mass_alone": 0.0013, "by_their_bonds_alone": 0.083, "in_the_pure_crystal": 1.8}, "3 THz": {"by_the_defects": 0.41, "by_their_mass_alone": 0.0067, "by_their_bonds_alone": 0.43, "in_the_pure_crystal": 6.0}, "4 THz": {"by_the_defects": 1.4, "by_their_mass_alone": 0.022, "by_their_bonds_alone": 1.5, "in_the_pure_crystal": 5.9}, "6 THz": {"by_the_defects": 14, "by_their_mass_alone": 0.13, "by_their_bonds_alone": 23, "in_the_pure_crystal": 20}, "8 THz": {"by_the_defects": 120, "by_their_mass_alone": 0.75, "by_their_bonds_alone": 130, "in_the_pure_crystal": 30}, "12 THz": {"by_the_defects": 60, "by_their_mass_alone": 4.1, "by_their_bonds_alone": 68, "in_the_pure_crystal": 91}}}, "lowest_resonance": {"frequency_THz": 8.0}, "the_guest's_neighbours": [{"to": "3 C", "distance_Å": 2.06, "stretching_constant_eV_per_Å2": 7.9}, {"to": "1 C", "distance_Å": 2.08, "stretching_constant_eV_per_Å2": 7.0}], "Si's_neighbours_in_the_pure_crystal": [{"to": "4 C", "distance_Å": 1.88, "stretching_constant_eV_per_Å2": 10.7}], "principal_stiffnesses_against_moving_that_atom_alone_eV_per_Å2": {"Mg": [13.5, 15.2, 15.2], "Si in the pure crystal": [26.3, 27.4, 27.4]}}, "PBEsol": {"mean_conductivity_at_300_K_without_free_carriers_W_per_m_K": {"pure": 415, "1e17 per cm³": 414, "1e18 per cm³": 411, "1e19 per cm³": 385, "1e20 per cm³": 280, "1e21 per cm³": 134}, "defects_per_cm3_that_lower_it_by": {"a tenth": 1.5e+19, "half": 3e+20}, "with_1e20_defects_per_cm3": {"fall_at_300_K_percent": 32, "added_thermal_resistivity_at_300_K_m_K_per_kW": 1.2, "conductivity_at_300_K_with_part_of_the_scattering_W_per_m_K": {"the change of mass alone": 408, "the change of the bonds alone": 268}, "other_conductivities_W_per_m_K": {"across c, at 300 K": {"pure": 440, "with_defects": 291}, "along c, at 300 K": {"pure": 363, "with_defects": 259}, "at 200 K": {"pure": 888, "with_defects": 519}, "at 400 K": {"pure": 262, "with_defects": 192}, "at 600 K": {"pure": 151, "with_defects": 121}, "with boundaries that limit free paths to 20 nm, at 300 K": {"pure": 31.6, "with_defects": 26.5}, "with boundaries that limit free paths to 100 nm, at 300 K": {"pure": 92.0, "with_defects": 62.9}, "with boundaries that limit free paths to 1000 nm, at 300 K": {"pure": 230, "with_defects": 141}}, "below_which_half_of_the_heat_is_carried_by_relaxation_times_at_300_K": {"frequency_THz": {"pure": 4.9}, "free_path_nm": {"pure": 850}}, "mean_scattering_rates_of_phonons_at_300_K_per_ns": {"2 THz": {"by_the_defects": 0.097, "by_their_mass_alone": 0.0015, "by_their_bonds_alone": 0.097, "in_the_pure_crystal": 2.2}, "3 THz": {"by_the_defects": 0.48, "by_their_mass_alone": 0.0078, "by_their_bonds_alone": 0.5, "in_the_pure_crystal": 6.0}, "4 THz": {"by_the_defects": 1.6, "by_their_mass_alone": 0.026, "by_their_bonds_alone": 1.9, "in_the_pure_crystal": 5.8}, "6 THz": {"by_the_defects": 23, "by_their_mass_alone": 0.16, "by_their_bonds_alone": 41, "in_the_pure_crystal": 23}, "8 THz": {"by_the_defects": 110, "by_their_mass_alone": 1.0, "by_their_bonds_alone": 110, "in_the_pure_crystal": 35}, "12 THz": {"by_the_defects": 57, "by_their_mass_alone": 4.0, "by_their_bonds_alone": 65, "in_the_pure_crystal": 100}}}, "lowest_resonance": {"frequency_THz": 7.5}, "the_guest's_neighbours": [{"to": "3 C", "distance_Å": 2.06, "stretching_constant_eV_per_Å2": 7.6}, {"to": "1 C", "distance_Å": 2.09, "stretching_constant_eV_per_Å2": 6.7}], "Si's_neighbours_in_the_pure_crystal": [{"to": "4 C", "distance_Å": 1.89, "stretching_constant_eV_per_Å2": 10.3}], "principal_stiffnesses_against_moving_that_atom_alone_eV_per_Å2": {"Mg": [12.7, 14.3, 14.3], "Si in the pure crystal": [24.6, 25.6, 25.6]}}}, "agreement": "At 300 K, 1e20 of these defects per cm³ lower the mean conductivity by 31% in r²SCAN, 33% in HSE06 and 32% in PBEsol. So the methods agree closely on the added resistivity, whose largest value is 1.06 times the smallest. Beside that of the Si that it replaces, the guest's mean stiffness is 45% lower in r²SCAN, 46% lower in HSE06 and 45% lower in PBEsol. In every method the change of the bonds alone scatters more than that of mass. The lowest resonance is at 8.0 THz in r²SCAN, 8.0 THz in HSE06 and 7.5 THz in PBEsol.", "structure": {"host": {"cell_in_Å": {"r²SCAN": {"a": 3.076, "c": 10.071}, "HSE06": {"a": 3.069, "c": 10.048}, "PBEsol": {"a": 3.079, "c": 10.08}}, "sites_in_r²SCAN": [["Si", "2a", 0.0, 0.0, 0.0], ["Si", "2b", 0.3333, 0.6667, 0.25], ["C", "2a", 0.0, 0.0, 0.1874], ["C", "2b", 0.3333, 0.6667, 0.4381]], "starting_structure": "a calculated one from the Alexandria database"}, "the_guest's_place_in_r²SCAN_as_fractions_of_the_cell": [0.0, 0.0, 0.998], "nearby_atoms_in_r²SCAN_in_Å_from_the_guest_with_x_along_a_and_y_in_the_plane_of_a_and_b": [["Mg", 0.0, 0.0, 0.0], ["C", 1.7, 0.98, -0.67], ["C", -1.7, 0.98, -0.67], ["C", 0.0, -1.96, -0.67], ["C", 0.0, 0.0, 2.1], ["Si", 1.56, 0.9, -2.48], ["Si", -1.56, 0.9, -2.48], ["Si", 0.0, -1.8, -2.48], ["Si", -1.55, 2.65, 0.0], ["Si", 1.52, -2.67, 0.0], ["Si", 3.07, 0.02, 0.0], ["Si", 1.55, 2.65, 0.0], ["Si", -3.07, 0.02, 0.0], ["Si", -1.52, -2.67, 0.0], ["Si", 0.0, 1.76, 2.55], ["Si", 1.52, -0.88, 2.55], ["Si", -1.52, -0.88, 2.55], ["C", 0.0, 0.0, -3.11]]}, "notes": {"on all the methods": ["These values are for this defect alone, spread at random, with no clusters or precipitates. The higher concentrations may be far more than the crystal can dissolve.", "A charged defect comes with free carriers or with other defects that balance its charge, and their own scattering is left out, as is any heat that carriers conduct. For a shallow dopant, the free carriers can scatter more than the dopant does.", "The charge's pull on the ions is included only within the supercell. In 16 tests in r²SCAN, carrying it on to 11 Å by Coulomb's law typically raised the added resistivity by about 10% (from −4 to +21%), so it's probably a little low here, unless other charges screen that pull. The rates at the lowest frequencies typically rose by half, and at most nearly threefold, while some others fell. In 56 more tests it moved the lowest resonance by over 10% in about a tenth, and at most by a factor of two.", "Spin–orbit coupling is left out.", "In r²SCAN, the added resistivity at 1e20 per cm³ changes by 1.8% without the finest mesh of wavevectors, by relaxation times, and by 1.7% if the second neighbours' own force constants come from the strain alone.", "The pure crystal's own force constants and scattering rates were calculated once beforehand, in 392 core-hours, which the runs below leave out.", "VASP prints its BRMIX warning once in a charged cell's first, rough run, since that starts from neutral atoms' density. That one is harmless."]}, "run_times": ["r²SCAN relaxation in VASP, 2 runs (72 to 256 atoms): 287 to 829 s each on 32 vCPUs (AMD EPYC, Intel Xeon).", "r²SCAN relaxation in VASP (72 atoms): 46 s on 16 vCPUs (AMD EPYC).", "r²SCAN force constants in VASP (72 atoms): 1,227 s on 16 vCPUs (AMD EPYC).", "the change in the force constants, and the supercell's stability, 4 runs: 2 to 3 s each on 4 vCPUs (AMD EPYC).", "r²SCAN force constants in VASP, 3 runs (256 atoms): 1,021 to 1,904 s each on 32 vCPUs (AMD EPYC, Intel Xeon).", "the T-matrix, and the Boltzmann equation in phono3py, 3 runs: 252 to 297 s each on 16 vCPUs (Intel Xeon).", "the scattering's phase shifts, for any resonances, 3 runs: 79 to 90 s each on 16 vCPUs (AMD EPYC).", "HSE06 relaxation in VASP (72 atoms): 185 s on 16 vCPUs (Intel Xeon).", "HSE06 force constants in VASP (72 atoms): 1,164 s on 16 vCPUs (AMD EPYC).", "PBEsol relaxation in VASP (72 atoms): 63 s on 16 vCPUs (Intel Xeon).", "PBEsol force constants in VASP (72 atoms): 456 s on 16 vCPUs (AMD EPYC)."]}